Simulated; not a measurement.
{"formula": "Zr3ZnC2", "space_group": "P6_3/mmc", "property": "optical response and colour of a metal", "method": {"name": "r²SCAN", "program": "dft", "known_error": "In our tests on 21 metals, its reflectance near 633 nm missed the measured one by 4 percentage points in the median, but by 19 to 28 in copper, TiN and AuAl₂, and in an earlier test by 38 in VN."}, "notes": ["The spectrum is that of independent particles, without local fields or spin–orbit coupling. The free electrons' damping isn't calculated, but taken as 0.1 eV. The transitions between bands are smeared by 0.1 eV, and their lifetimes, which would smooth peaks and dips, are left out.", "A reflectance is a flat surface's at normal incidence, and the colour is that of its mirror reflection in daylight. They and ε are means over polarisations. The film is free-standing and has that mean ε, and the sunlight is AM1.5G. The sphere is far smaller than the wavelength, and a value for a range is a mean over photon energy. The dip is the lowest clear local minimum from 390 to 750 nm, and its place is only rough.", "The lowest plasmon is taken as the first energy at which ε₁ rises through zero with an ε₂ under 2, or under 5 if that zero is sharp. The strongest peak of energy loss can lie far higher. Over 8 eV ε₁ often grazes zero, so the plasmon can be many eV wide, and another zero could have counted. Its energy hasn't been tested against measurement."], "structure": {"cell": {"a": 3.335, "c": 19.677}, "sites": [["Zr", "2a", 0, 0, 0], ["Zr", "4f", "1/3", "2/3", 0.1326], ["Zn", "2b", 0, 0, 0.25], ["C", "4f", "1/3", "2/3", 0.572]], "relaxed_in": "r²SCAN", "starting_structure": "a calculated one from the Open Quantum Materials Database"}, "values": {"unscreened_plasma_energy_of_free_electrons_eV": 3.33, "least_unscreened_plasma_energy_over_polarisations_eV": 1.95, "polarisation_of_plasmon_and_onset": "across c", "lowest_plasmon_eV": 16.53, "interband_onset_eV": null, "reflectance_percent": {"450 nm": 43, "550 nm": 35, "633 nm": 36, "650 nm": 40}, "permittivity_at_633_nm": {"ε1": 0.94, "ε2": 7.8}, "dip_in_reflectance": {"wavelength_nm": 590, "reflectance_percent": 31}, "interband_ε2": {"0.5 eV": 65, "0.75 eV": 39, "1 eV": 32, "1.25 eV": 24, "1.5 eV": 17, "2 eV": 7.4, "3 eV": 15, "5 eV": 8.1}, "colour_CIELAB": {"L*": 66, "a*": 1, "b*": -10, "C*": 10}, "sunlight_absorbed_by_an_opaque_piece_percent": 48, "daylight_through_a_10_nm_film_percent": 42, "width_of_hyperbolic_range_eV": 0.0, "absorption_of_a_small_sphere_in_water_um2_per_um3": {"400 to 700 nm": 15, "700 to 1350 nm": 7.3}, "mean_interband_ε2_from_800_to_2500_nm": 34}, "ground_state": {"method": "r²SCAN", "program": "dft", "energy_above_hull_meV_per_atom": 65, "magnetic_order": "none"}, "notes_on_the_results": {"notes": ["The free electrons' plasma energy is 3.33 eV (3.8 across c and 1.9 along c). The plasmon is given for light polarised across c, where the crystal conducts best. That polarisation's ε₁ first rises through zero at 1.95 eV, but with an ε₂ of 7.7 that is too damped to count as a plasmon. The lowest zero that is sharp, or has little loss, is the plasmon at 16.53 eV.", "Up to 8 eV, the mean ε₂ of the transitions between bands has local peaks of 65 at 0.5 eV and 15 at 3.0 eV. For light polarised across c, the ε₂ of the transitions between bands is already over 1 at 0.3 eV, the lowest energy that is looked at, so no onset is given. A clear window, in which it stays under 1 just above the plasmon, is looked for only where the plasmon lies under 5 eV.", "At 633 nm, depending on the polarisation, it reflects 37% across c and 34% along c, a contrast of 3 points.", "Between 0.5 and 5 eV, a small sphere of it in water absorbs with its most prominent peak at 1.89 eV, where its cross-section for each volume is 22 μm² per μm³ and ε is −1.4 + 8.2i for the polarisation that absorbs most. By 5 eV that cross-section has risen further, to 52. The sphere's plasmon needs ε₁ near −3.5 and a small ε₂.", "From 0.3 eV, the lowest energy that is looked at, to 1.35 eV, ε₁ is negative for one polarisation and positive for another, and that is the widest of several such stretches. But to count as hyperbolic it has to be larger in size than ε₂ in both, and no such range is 0.05 eV wide. Within that stretch it comes nearest at 0.35 eV, where ε is −52 + 94i across c and 29 + 58i along c."]}, "run_times": {"this_property": ["r²SCAN single point with independent-particle optics (12 atoms, 507 k-points, 146 bands, k·p interpolation between the k-points): 44 s on 4 vCPUs (AMD EPYC)."]}}